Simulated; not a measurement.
{"formula": "Ba2Ti3Ir4O18", "space_group": "P2_1/c", "property": "Bader charges", "method": {"name": "r²SCAN, with Bader's analysis of the density", "program": "our DFT code", "known_error": "In our tests on over 100 crystals, our DFT code's and VASP's mean charges of an element differed by 0.01 e in the median, and by about 0.3 e at most, in perchlorates, where our DFT code's match a calculation with all the electrons."}, "notes": ["Sites are numbered by element in the order of the structure's list, and are given only where an element's atoms differ by 0.05 e or more.", "A Bader charge is not an oxidation state: in a salt it's usually smaller, and in an alloy it also counts how the atoms share the space.", "Our own script averages the atoms' charges, and gives any maximum of the density on a bond between two like atoms of a non-metal or metalloid to those atoms.", "The values leave out spin–orbit coupling.", "The remaining notes are on the crystal's structure and ground state.", "The magnetic orders were compared without spin–orbit coupling, which is strong on Ir, and can change which is lowest.", "r²SCAN can choose the wrong magnetic order, or give one to a crystal that really has none."], "caution": "The crystal's structure or ground state is in some doubt; see the notes after the results.", "structure": {"cell": {"a": 9.812, "b": 10.056, "c": 7.076, "beta": 110.68}, "sites": [["Ba", "4e", 0.196, 0.09, 0.6325], ["Ti", "2a", 0, 0, 0], ["Ti", "4e", 0.3862, 0.0115, 0.2662], ["Ir", "4e", 0.1146, 0.7491, 0.7308], ["Ir", "4e", 0.492, 0.7456, 0.4964], ["O", "4e", 0.0221, 0.5881, 0.2667], ["O", "4e", 0.0671, 0.165, 0.9136], ["O", "4e", 0.1054, 0.6652, 0.9771], ["O", "4e", 0.1944, 0.5682, 0.6687], ["O", "4e", 0.3029, 0.6915, 0.3602], ["O", "4e", 0.3236, 0.1736, 0.3604], ["O", "4e", 0.4025, 0.0879, 0.0441], ["O", "4e", 0.4177, 0.5782, 0.0506], ["O", "4e", 0.495, 0.6583, 0.7505]], "relaxed_in": "r²SCAN", "starting_structure": "a guess, made by putting other elements into another crystal's structure, and relaxing or resizing it with learned potentials"}, "values": {"mean_charges_e": {"Ba": 1.68, "Ti": 2.33, "Ir": 2.08, "O": -1.04}, "charges_of_unlike_sites_e": {"O1": -1.07, "O2": -1.06, "O3": -0.97, "O4": -1.14, "O5": -0.83, "O6": -1.06, "O7": -1.04, "O8": -1.12, "O9": -1.05}, "mean_basin_volumes_Å3": {"Ba": 22.5, "Ti": 7.0, "Ir": 11.2, "O": 12.0}}, "ground_state": {"method": "r²SCAN", "program": "our DFT code", "energy_above_hull_meV_per_atom": 3, "magnetic_order": "antiferromagnetic"}, "notes_on_the_results": {"notes": ["The remaining notes are on the crystal's structure and ground state.", "The ground state's band edges weren't searched for again with spin–orbit coupling, so its gap with that may be too wide.", "Without a U, the gap in r²SCAN of a compound with moments on an open d shell can be several times too narrow.", "By the formula's charges, its Ir has four 5d electrons, and in an octahedron spin–orbit coupling usually leaves such an ion with no moment (J = 0). So the real crystal may well have no moments on Ir, and no order of them. In our tests K₂OsBr₆ and Ba₂YIrO₆ kept their moments even with the coupling, though both are really non-magnetic (Warzanowski et al., doi:10.1103/PhysRevB.108.125120, 2023; and Hammerath et al., arXiv:1707.06027, 2017)."]}, "run_times": {"this_property": ["Our DFT code, r²SCAN single point with Bader charges (108 atoms, 36 k-points, spin-polarised): 24 min on 16 vCPUs (Intel Xeon)."]}}